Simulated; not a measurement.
{"formula": "RbTiO(PO4)", "space_group": "Pna2_1", "property": "relaxed structure and ground state", "method": {"name": "MS2", "program": "VASP 6.6.1", "in_general": "The crystal is relaxed with density functional theory in VASP, a plane-wave PAW code, using MS2, a meta-GGA functional, with spin. DFT starts from a learned potential's guess (PET-MAD or PET-OMat) where that lies near the starting structure, and from the starting structure too where the guess goes far. A few collinear magnetic orders are tried wherever a moment survives, and the relaxation keeps the starting symmetry unless such an order lowers it. All this is at 0 K, for perfectly ordered crystals, without zero-point energy, spin–orbit coupling, a Hubbard U or long-range dispersion forces. VASP gives the energies, forces and stresses, and our own optimiser moves the atoms and the cell, with the stress corrected for the finite cutoff. In our tests, runs on one structure settled in states up to 0.17 eV per atom apart, and volumes were up to 8% too small."}, "structure": {"cell": {"a": 12.971, "b": 6.513, "c": 10.547}, "sites": [["Rb", "4a", 0.1066, 0.1914, 0], ["Rb", "4a", 0.1179, 0.7824, 0.2495], ["Ti", "4a", 0.1289, 0.4984, 0.5655], ["Ti", "4a", 0.2463, 0.761, 0.8153], ["P", "4a", 0.0006, 0.3369, 0.3109], ["P", "4a", 0.1795, 0.0029, 0.559], ["O", "4a", 0.0142, 0.4826, 0.423], ["O", "4a", 0.0137, 0.5362, 0.6883], ["O", "4a", 0.0947, 0.8017, 0.8331], ["O", "4a", 0.0976, 0.2035, 0.2902], ["O", "4a", 0.1126, 0.1922, 0.5868], ["O", "4a", 0.1133, 0.8135, 0.5294], ["O", "4a", 0.2213, 0.4592, 0.4296], ["O", "4a", 0.2232, 0.5516, 0.6827], ["O", "4a", 0.2494, 0.4612, 0.1733], ["O", "4a", 0.2491, 0.5421, 0.9436]], "relaxed_in": "MS2", "starting_structure": "a measured one from the Crystallography Open Database", "before_relaxation": {"space_group": "Pna2_1", "cell": {"a": 12.963, "b": 6.503, "c": 10.561}, "sites": [["Rb", "4a", 0.1055, 0.1921, 0], ["Rb", "4a", 0.115, 0.7835, 0.2488], ["Ti", "4a", 0.1271, 0.4997, 0.5745], ["Ti", "4a", 0.2483, 0.768, 0.8231], ["P", "4a", 0.0003, 0.3331, 0.3169], ["P", "4a", 0.1799, 0.0019, 0.5623], ["O", "4a", 0.0145, 0.4791, 0.4286], ["O", "4a", 0.0136, 0.5389, 0.6943], ["O", "4a", 0.0945, 0.8062, 0.8376], ["O", "4a", 0.0981, 0.2018, 0.2952], ["O", "4a", 0.1129, 0.1904, 0.5901], ["O", "4a", 0.1138, 0.8115, 0.5322], ["O", "4a", 0.222, 0.4607, 0.4315], ["O", "4a", 0.2226, 0.5451, 0.6845], ["O", "4a", 0.2479, 0.4579, 0.1743], ["O", "4a", 0.249, 0.5437, 0.9474]]}}, "values": {"volume_Å3_per_atom": 13.92, "density_g_per_cm3": 3.64, "formation_energy_eV_per_atom": -2.711, "band_gap_eV": 3.48, "least_direct_gap_eV": 3.48, "magnetic_order": "none"}, "measured": ["Measured at 293 K: a = 12.963 Å, b = 6.503 Å and c = 10.561 Å (Norberg et al., Acta Crystallographica B, 2003; COD 2103975). The relaxed volume is 0.1% larger. In the measured cell, the relaxed fractional coordinates put every atom within 0.07 Å of its measured place."], "notes_on_the_results": {"notes": ["Relaxed RbTiO(PO₄): space group Pna2_1, 64 atoms in the primitive cell, 13.92 Å³ per atom, 3.64 g/cm³", "Neighbours: Rb1 and Rb2 have 9 O at 2.76 to 3.45 Å [1 more O at 3.73 to 3.80 Å]. Ti1 and Ti2 have 6 O at 1.77 to 2.12 Å [TiO₆ octahedron, uneven bonds, angles 81 to 101°]. P1 and P2 have 4 O at 1.53 to 1.55 Å. O1, O2, O4, O6, O9 and O10 have 1 P at 1.53 to 1.55 Å, 1 Ti at 1.97 to 2.12 Å (P–O–Ti 131 to 134°) and 2 Rb at 2.76 to 3.17 Å. O3 and O5 have 1 P at 1.54 to 1.55 Å, 1 Ti at 1.99 to 2.02 Å (P–O–Ti 134 to 135°) and 1 Rb at 3.09 to 3.45 Å. O7 has 2 Ti at 1.82 and 1.89 Å (138° apart) and 2 Rb at 2.80 and 3.14 Å. O8 has 2 Ti at 1.77 and 1.98 Å (137° apart) and 2 Rb at 2.80 and 3.07 Å. The shortest Rb–P distance is 3.34 Å, Ti–Ti 3.46 Å, Rb–Ti 3.65 Å and Rb–Rb 3.75 Å.", "Formation energy: −2.711 eV per atom, from bcc Rb (space group Im-3m), hcp Ti (space group P6_3/mmc), black P (space group Cmce; measured enthalpies usually start from red P or else from white P, which lies higher) and O₂ molecules.", "Magnetism: no moments survive from a start with parallel spins.", "Band gap (MS2): 3.48 eV, direct, at the zone-boundary point k = (0, 0.5, 0.5). Here k is in the reciprocal axes of the conventional cell."]}, "run_times": {"this_calculation": ["The learned potential PET-MAD, first guess at the structure, which DFT may not use (64 atoms): 24 s on 4 vCPUs (Intel Xeon).", "VASP, MS2 single point, 2 runs (64 atoms): 20 min (8 k-points, spin-polarised, light settings) and 32 min (45 k-points) on 16 vCPUs.", "The learned potential PET-OMat, finite-difference Hessian to precondition DFT's relaxation (64 atoms): 23 s on 4 vCPUs (Intel Xeon).", "VASP, MS2 relaxation (64 atoms, 8 k-points, 3 steps): 47 min on 16 vCPUs (AMD EPYC).", "VASP, MS2 single point with band energies (64 atoms, 12 k-points, bands at 89 k-points): 2.7 h on 16 vCPUs (AMD EPYC).", "Together these used 70 vCPU-hours."]}}